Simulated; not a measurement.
{"formula": "HfTe4", "space_group": "P4/mcc", "property": "surface energy and work function", "of": {"face": "(1 1 0)", "termination": "Te, with Te at 1.30 Å and Hf at 2.19 Å beneath it as cut"}, "method": {"name": "r²SCAN+rVV10 on a slab", "program": "dft", "known_error": "In our r²SCAN tests, work functions were 0.2 eV too low on average and up to 0.7 (37 faces of 16 crystals), and five elements' mean surface energies within 21% of measurement; compounds' are untested."}, "notes": ["The surface stress is rough: in our test on one face of a metal, it went from 0.8 to 1.9 N/m with the mesh and the thickness.", "The cut breaks 5.9 Te–Te (2.88 Å) bonds per nm², for the two new faces together.", "The slab is bare and stoichiometric. A learned potential (PET-OMat) chose its cut and starting positions, from which r²SCAN+rVV10 relaxed it. A reconstruction may have been missed, and no other thickness was tried.", "The values leave out spin–orbit coupling."], "caution": "Some of these results are doubtful; see the notes after them.", "values": {"surface_energy_J_per_m2": 0.29, "work_function_eV": 4.55, "tensile_surface_stress_averaged_over_directions_N_per_m": -0.1, "outer_atoms_move_out_from_slab_middle_A": {"Te": -0.1}}, "structure": {"cell": {"a": 6.577, "c": 7.235}, "sites": [["Hf", "2a", 0, 0, 0.25], ["Te", "8m", 0.1396, 0.331, 0]], "relaxed_in": "r²SCAN+rVV10", "starting_structure": "a calculated one, made by putting other elements into a structure from the Materials Project or the Crystallography Open Database and relaxing it with the learned potential PET-OMat", "slab": {"atoms": 30, "thickness_A": 14.0, "surface_cell": {"a": 7.24, "b": 9.3, "gamma": 90.0}}}, "ground_state": {"method": "r²SCAN+rVV10", "program": "dft", "energy_above_hull_meV_per_atom": 20, "magnetic_order": "none"}, "notes_on_the_results": {"notes": ["The atoms of so soft a crystal can stay where the learned potential left them, with forces under the limit, so the outer atoms' moves are unsure."]}, "run_times": {"this_property": ["The learned potential PET-OMat, first guess at the structure, which DFT may not use (10 atoms): 9 s on 4 vCPUs (Intel Xeon).", "The learned potential PET-OMat, screening and relaxations of candidate slabs, 3 runs (at most 112 atoms): from 49 s (1 face) to 3.0 min (13 faces) on 16 vCPUs, summing to 4.9 min.", "r²SCAN+rVV10 relaxation in a fixed cell (30 atoms, 20 k-points, cell with vacuum, 6 steps): 2.5 min on 4 vCPUs (Intel Xeon 6975P-C).", "r²SCAN+rVV10 single point (30 atoms, 48 k-points, cell with vacuum): 68 s on 16 vCPUs (AMD EPYC).", "r²SCAN+rVV10 single point (10 atoms, 672 k-points): 71 s on 4 vCPUs (AMD EPYC 9R45).", "r²SCAN+rVV10 relaxation in a fixed cell, 2 runs (cell with vacuum, 7 steps): 29 s (20 atoms, 30 k-points) and 96 s (30 atoms, 24 k-points) on 16 vCPUs (AMD EPYC).", "r²SCAN+rVV10 single point, 4 runs: from 16 s (10 atoms, 720 k-points) to 99 s (30 atoms, 54 k-points, cell with vacuum) on 16 vCPUs (AMD EPYC), summing to 3.1 min.", "Together these used 3.2 vCPU-hours.", "These runs were for 3 cuts of its faces together."]}}